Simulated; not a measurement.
{"formula": "BaYMn2O5", "space_group": "P4/nmm", "property": "effective masses", "method": {"name": "HSE06 without spin–orbit coupling or phonons, as the bare bands' conductivity masses, averaged over each edge's carriers at 300 K", "program": "dft"}, "notes": ["Those differ slightly, which adds to the error of any difference between the runs, and can by itself fail a check.", "The masses are averaged over any magnetic domains, with the moments held in their order, which a real crystal may have lost at 300 K.", "HSE06 can hold up moments and open a false gap in a compound that is really a metal, as many with one d electron or a mixed valence are.", "The remaining notes are on the crystal's structure and ground state.", "r²SCAN+U can choose the wrong magnetic order, or give one to a crystal that really has none."], "caution": "Some of these results are doubtful; see the notes after them.", "values": {"electron_mass_mₑ": 0.63, "electron_mass_in_the_lightest_direction_mₑ": 0.42, "electron_mass_in_the_heaviest_direction_mₑ": 31, "electron_density_of_states_mass_mₑ": 1.3, "effective_density_of_conduction_states_at_300_K_per_cm3": 3.6e+19, "hole_mass_mₑ": 0.64, "hole_mass_in_the_lightest_direction_mₑ": 0.42, "hole_mass_in_the_heaviest_direction_mₑ": "over 50", "hole_density_of_states_mass_mₑ": 2.5, "effective_density_of_valence_states_at_300_K_per_cm3": 1e+20}, "structure": {"origin_choice": 2, "cell": {"a": 5.564, "c": 7.611}, "sites": [["Ba", "2a", 0.75, 0.25, 0], ["Y", "2b", 0.75, 0.25, 0.5], ["Mn", "2c", 0.25, 0.25, 0.2604], ["Mn", "2c", 0.25, 0.25, 0.7253], ["O", "2c", 0.25, 0.25, 0.9952], ["O", "8j", 0.0063, 0.0063, 0.6841]], "relaxed_in": "r²SCAN+U (U = 1.7 eV on Mn)", "starting_structure": "a measured one from the Crystallography Open Database"}, "ground_state": {"method": "r²SCAN+U", "program": "dft", "energy_above_hull_meV_per_atom": 0, "magnetic_order": "antiferromagnetic", "kind_of_order_is_decided_in_this_method": false}, "notes_on_the_results": {"notes": ["Electrons at 300 K, from the DFT code's levels in HSE06, without spin–orbit coupling, which isn't set up here for magnets. The sums are on a k-mesh of 2,904 points, calculated only where there are carriers. HSE06's levels were found at 33 distinct points, and give a gap of 0.83 eV. The electrons lie in one valley at M. The valley that holds the edge is spread out in k, with states within 26 meV of the edge up to 0.21 Å⁻¹ from it.", "Over all their valleys, the conductivity mass is 0.42 mₑ in the ab plane and 30.9 along c, with a harmonic mean of 0.63. The density-of-states mass is 1.26 mₑ, and so the complexity factor is 2.9, which is that mass over the conductivity mass's harmonic mean in all three directions, both unrounded, to the power 3/2. Among the calculated states within 0.1 eV of the edge, the next band of its spin lies at least 2.62 eV higher at the same wavevector.", "HSE06 can misplace one valley, or one part of a long or heavy one, against another by 0.1 eV. The assured values, the least that such an error leaves, are 1.13 mₑ for the density-of-states mass and 2.5 for the complexity factor, with no valley beyond 0.2 eV moved towards the edge. They also allow for a tilt of the band by up to 0.1 eV between the edge and states far from it. Within such an error, in any valley, the conductivity mass is about 0.61 to 0.63 mₑ as the harmonic mean, 0.41 to 0.42 in the lightest direction and 9.15 to 30.9 in the heaviest.", "Holes at 300 K, from the DFT code's levels in HSE06, without spin–orbit coupling, which isn't set up here for magnets. The sums are on a k-mesh of 2,904 points, calculated only where there are carriers. HSE06's levels were found at 54 distinct points, and give a gap of 0.83 eV. The holes lie in valleys at X. The valley that holds the edge is spread out in k, with states within 26 meV of the edge up to 0.41 Å⁻¹ from it.", "Over all their valleys, the conductivity mass is 0.42 mₑ in the ab plane and 330 along c, with a harmonic mean of 0.64. The density-of-states mass is 2.53 mₑ, and so the complexity factor is 7.9, which is that mass over the conductivity mass's harmonic mean in all three directions, both unrounded, to the power 3/2. Among the calculated states within 0.1 eV of the edge, the next band of its spin lies at least 1.26 eV lower at the same wavevector. At the centre of the edge's valley, the two are 1.50 eV apart.", "A mass over 50 mₑ is only rough.", "HSE06 can misplace one valley, or one part of a long or heavy one, against another by 0.1 eV. The assured values, the least that such an error leaves, are 2.13 mₑ for the density-of-states mass and 6.4 for the complexity factor, with no valley beyond 0.2 eV moved towards the edge. They also allow for a tilt of the band by up to 0.1 eV between the edge and states far from it. Within such an error, in any valley, the conductivity mass is about 0.62 to 0.64 mₑ as the harmonic mean, 0.42 in the lightest direction and 15.2 to 330 in the heaviest.", "The masses are averaged over any magnetic domains, with the moments held in their order, which a real crystal may have lost at 300 K. Among opposed moments, carriers in the magnetic shell's own bands disturb the spins as they move, which these bands leave out. That can make them several times heavier, above all with spin ½.", "The remaining notes are on the crystal's structure and ground state.", "The Mn ions lie on a symmetry axis and, by a rough count from the net moment, may have their d level partly filled, and no run started from a Jahn–Teller distortion that alternates from ion to ion. So r²SCAN+U could have missed a gap that needs such a distortion, or an order of the orbitals or charges.", "The crystal comes out as a metal with its U, which suits insulators: a U favours moments, and an order of charges or orbitals that would open a gap can be missed."], "on_the_method": {"known_error": "We have no test on magnets or on so narrow a gap, and in our tests on 15 crystals without moments and with gaps over 1 eV, HSE06's electron masses were typically 10% from the measured ones, while holes' are less sure."}}, "run_times": {"this_property": ["HSE06 single point with band energies, 25 runs (18 atoms, 64 k-points, spin-polarised): from 1.8 min (bands at 1 k-point) to 3.3 min (bands at 3 k-points) on 16 vCPUs, summing to 58 min.", "PBEsol+U single point, 2 runs (18 atoms, 18 k-points, spin-polarised): 8 s each on 4 vCPUs (AMD EPYC).", "PBEsol+U search for the lowest filling of the orbitals (18 atoms, 18 k-points, spin-polarised, light settings): 8 s on 4 vCPUs (AMD EPYC).", "HSE06 single point with band energies (18 atoms, 64 k-points, bands at 1 k-point, spin-polarised): 3.6 min on 16 vCPUs (AMD EPYC).", "Together these used 16 vCPU-hours."]}}